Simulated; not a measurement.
{"formula": "C3H3O3N3", "space_group": "C2/c", "property": "spin–orbit splittings at the band edges", "method": {"name": "r²SCAN with spin–orbit coupling", "program": "dft", "known_error": "In our tests on 11 semiconductors with no atom heavier than tellurium, r²SCAN's split-off energies were typically 5% under the measured ones (in Carrier and Wei, arXiv:cond-mat/0403409), while its gaps are usually too narrow, and its spin splittings have had only one test against measurement (Sakano et al., arXiv:1205.3005)."}, "notes": ["The bands, and so the gap, were made self-consistent with spin–orbit coupling, with no atom moved.", "The crystal has an inversion, which with time reversal keeps every level twofold, so no band's spins are split.", "Coordinates of k are in the reciprocal axes of the conventional cell.", "The remaining notes are on the crystal's structure and ground state.", "In a crystal of molecules, the gap in r²SCAN+rVV10 was typically 35 to 45% narrower than by G₀W₀ in our tests."], "values": {"r²SCAN_gap_without_the_coupling_eV": 5.26, "r²SCAN_gap_with_the_coupling_eV": 5.26, "valence_top_at": "near k = (0, 0.5, 0)", "conduction_bottom_at": "near k = (0.01, 0.62, −0.03)", "valence_spin_splitting_meV": 0, "valence_spin_splitting_coefficient_α_eV_Å": 0, "conduction_spin_splitting_meV": 0, "conduction_spin_splitting_coefficient_α_eV_Å": 0}, "structure": {"cell": {"a": 7.588, "b": 6.718, "c": 8.958, "beta": 89.24}, "sites": [["C", "4e", 0, 0.0841, 0.25], ["C", "8f", 0.1001, 0.397, 0.3545], ["H", "4e", 0, 0.6438, 0.25], ["H", "8f", 0.17, 0.1178, 0.4273], ["O", "4e", 0, 0.9026, 0.25], ["O", "8f", 0.1878, 0.4903, 0.4445], ["N", "4e", 0, 0.4913, 0.25], ["N", "8f", 0.095, 0.1934, 0.3501]], "relaxed_in": "r²SCAN+rVV10", "starting_structure": "a measured one from the Crystallography Open Database"}, "ground_state": {"method": "r²SCAN+rVV10", "program": "dft", "energy_above_hull_meV_per_atom": 0, "magnetic_order": "none"}, "notes_on_the_results": {"notes": ["Without the coupling, neither edge is a threefold level that lies clear of the other bands, so no split-off energy is given.", "The remaining notes are on the crystal's structure and ground state.", "Its volume ends 6% smaller than in the measured structure from which it began. The calculation leaves out thermal and zero-point expansion."]}, "run_times": {"this_property": ["r²SCAN single point (24 atoms, 48 k-points): 8 s on 4 vCPUs (AMD EPYC).", "r²SCAN single point (24 atoms, 192 k-points): 6 s on 16 vCPUs (AMD EPYC).", "r²SCAN single point with band energies, 2 runs (24 atoms, 48 k-points): 5 s (bands at 31 k-points) and 9 s (bands at 89 k-points) on 16 vCPUs (AMD EPYC).", "r²SCAN single point with band energies (24 atoms, 48 k-points, bands at 15 k-points): 11 s on 4 vCPUs (AMD EPYC).", "r²SCAN+SOC single point with band energies (24 atoms, 48 k-points, with a search for the band edges over many further k-points): 11 s on 16 vCPUs (AMD EPYC).", "Together these used 9.5 vCPU-minutes."]}}